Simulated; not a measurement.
{"formula": "Y3Mg3RhIr2", "space_group": "P-62m", "property": "orbital make-up of the electronic states", "method": {"name": "r²SCAN, with Löwdin's projections of the states", "program": "our DFT code", "known_error": "In our tests on 61 crystals, our DFT code and VASP agreed within 0.05 eV on a centre and 1 point on a share nine times in ten, but another choice of orbitals often changes a share by 10 to 60% of itself, and typically moves a centre by 0.1 eV, or by 0.3 for an early metal's d and 0.7 for a metal's p."}, "notes": ["Our DFT code projects the states on free atoms' orbitals, made orthogonal by Löwdin's method, and our own script averages over energy, so counts and shares are approximate.", "A shell's centre is the mean energy of the middle 80% of its filled states, over all its element's atoms, and its marks are the means around their 10% and 90% points. Its count includes its share of the bonds, so a formally empty shell has one too.", "Energies are from the Fermi level, and states are counted down to −12 eV, or −17 for Y 4d. A shell may have gaps between its marks, so its centre is a mean and needn't be a level. Weight in a distant band can pull a mark far out, and the centre too.", "Densities of states are of both spins, and are converged to about 5%, except beside narrow peaks and in dips. Those at the Fermi level are averaged over about 0.1 eV, so beside a steep edge they take in its tail.", "The rest of the states lies in shells that aren't named, such as most elements' outer s, or in no orbital, as between the atoms. Most metals' empty p shells aren't projected on, so their neighbours' counts and shares take in part of that weight.", "The d shell of Y is wide enough to take in part of the neighbours' states, so its weight in the filled states and at the Fermi level can be too high.", "These states are calculated without spin–orbit coupling, which would split Ir 5d."], "structure": {"cell": {"a": 7.249, "c": 4.046}, "sites": [["Y", "3f", 0.4129, 0, 0], ["Mg", "3g", 0.7566, 0, 0.5], ["Rh", "1a", 0, 0, 0], ["Ir", "2d", "1/3", "2/3", 0.5]], "relaxed_in": "r²SCAN", "starting_structure": "a calculated one from the Open Quantum Materials Database"}, "values": {"filled_shells": {"Y 4d": {"electrons_per_atom": 2.1, "centre_eV": -2.59, "lower_mark_eV": -4.2, "upper_mark_eV": -0.7}, "Rh 4d": {"electrons_per_atom": 8.9, "centre_eV": -2.33, "lower_mark_eV": -3.3, "upper_mark_eV": -1.6}, "Ir 5d": {"electrons_per_atom": 8.4, "centre_eV": -2.49, "lower_mark_eV": -3.4, "upper_mark_eV": -1.6}}, "states_at_the_fermi_level_per_eV_per_atom": 0.49, "mean_states_per_eV_per_atom_in_ranges_from_the_fermi_level": {"−1.5 to 0 eV": 0.41, "−0.3 to 0 eV": 0.35, "0 to 0.3 eV": 0.65, "0 to 1.5 eV": 0.71}, "shares_at_the_fermi_level_percent": {"Y 4d": 43, "Ir 5d": 15, "Rh 4d": 5, "the rest": 38}, "states_at_the_fermi_level_per_eV_per_atom_of_its_element": {"Y 4d": 0.62, "Rh 4d": 0.23, "Ir 5d": 0.32}}, "ground_state": {"method": "r²SCAN", "program": "our DFT code", "energy_above_hull_meV_per_atom": 3, "magnetic_order": "none"}, "notes_on_the_results": {"notes": ["Within 1.5 eV of the Fermi level the density of states, per eV and atom and averaged over about 0.1 eV, is highest (0.92) at +1.15 eV. It stays above half of that from −0.03 to +1.43 eV. Within 1.5 eV of the Fermi level it is lowest (0.23) at −0.65 eV."]}, "run_times": {"this_property": ["Our DFT code, r²SCAN single point with density of states (9 atoms, 324 k-points, 1,936-point k-mesh for the density of states): 21 s on 16 vCPUs (AMD EPYC)."]}}